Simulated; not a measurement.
{"formula": "Rh2SnSb", "space_group": "Pmn2_1", "property": "relaxed structure and formation energy", "method": {"name": "r²SCAN", "program": "dft", "known_error": "On compounds other than oxides and halides in our tests, it missed measured formation enthalpies by 0.06 eV per atom and volumes by 1.6% on average. Its competing phases and elements may have used any of our builds. Put on one zero, their energies agreed within 0.13 meV per atom in nine of ten, but about one magnetic run in fifty ended in another state."}, "notes": ["A learned potential took the relaxation's first steps, and DFT finished it. No distortion of lower symmetry was looked for, except any that an order of spins or orbitals brings, so the crystal may be unstable against one.", "The values with spin–orbit coupling rest on a further run, with no atom moved. All the others leave it out.", "The hull is built from a list of measured and predicted phases of these elements, in the same method. Most of those were relaxed by a learned potential and then loosely by DFT, which in a few left the potential's cell as it was.", "In our tests the cohesive energies of 22 transition metals missed by 0.4 eV per atom on average, and a compound carries its elements' errors in proportion.", "The states at the Fermi level are averaged over about 0.1 eV.", "A label such as Rh1 counts that element's sites, in the structure's order.", "The formation energy is relative to fcc Rh, grey Sn and rhombohedral Sb.", "r²SCAN puts grey tin, the reference for Sn, about 0.1 eV per atom too far below white tin, the metal (against the real difference in Mehl et al., arXiv:2010.07168). So a metal's formation energy can be about 0.1 eV too high for each Sn atom, as our fit to measured intermetallics also finds, with a wide scatter. That changes its energy above the hull only where elemental Sn is a competing phase."], "values": {"formation_energy_eV_per_atom": -0.553, "energy_above_hull_meV_per_atom": 0, "cohesive_energy_eV_per_atom": 4.73, "band_gap_eV": 0.0, "states_at_fermi_level_per_eV_per_atom": 0.17, "unenhanced_sommerfeld_coefficient_mJ_per_K2_per_mol_of_atoms": 0.39, "density_g_per_cm3": 10.0, "volume_Å3_per_atom": 18.53, "magnetic_order": "none", "formation_energy_with_spin_orbit_eV_per_atom": -0.547, "band_gap_with_spin_orbit_eV": 0.0, "states_at_fermi_level_with_spin_orbit_per_eV_per_atom": 0.17, "dimensions_of_bonding": 3, "is_polar": true, "nearest_neighbours_Å": {"Rh–Sb": 2.6, "Rh–Sn": 2.63}, "neighbours": {"Rh1": "3 Sn (1 at 2.63 and 2 at 2.67 Å), 3 Sb at 2.71 Å and 4 Rh (1 at 2.93, 1 at 3.04 and 2 at 3.30 Å)", "Rh2": "3 Sb (1 at 2.60 and 2 at 2.64 Å), 3 Sn (2 at 2.71 and 1 at 2.78 Å) and 4 Rh (1 at 2.93, 1 at 3.04 and 2 at 3.30 Å)", "Sn": "6 Rh at 2.63 to 2.78 Å and 2 Sb at 3.22 Å", "Sb": "6 Rh (1 at 2.60, 2 at 2.64 and 3 at 2.71 Å) and 2 Sn at 3.22 Å"}, "shortest_distances_of_other_pairs_Å": {"Sn–Sn": 3.85, "Sb–Sb": 3.86}, "lowest_mixture_of_other_formulas": [{"formula": "Rh4SnSb3", "space_group": "Pm", "share_of_atoms": 0.5, "formation_energy_eV_per_atom": -0.549, "structure_is_from": "OQMD"}, {"formula": "Rh4Sn3Sb", "space_group": "Pm", "share_of_atoms": 0.5, "formation_energy_eV_per_atom": -0.521, "structure_is_from": "OQMD"}], "energy_above_that_mixture_meV_per_atom": -18}, "structure": {"cell": {"a": 3.87, "b": 5.843, "c": 6.557}, "sites": [["Rh", "2a", 0, 0.2393, 0], ["Rh", "2a", 0, 0.7489, 0.0924], ["Sn", "2a", 0, 0.5482, 0.7079], ["Sb", "2a", 0, 0.0556, 0.38]], "relaxed_in": "r²SCAN", "before_relaxation": {"source": "a calculated one from the Open Quantum Materials Database", "space_group": "Pmn2_1", "cell": {"a": 3.845, "b": 5.933, "c": 6.586}, "sites": [["Rh", "2a", 0, 0.2379, 0], ["Rh", "2a", 0, 0.7491, 0.099], ["Sn", "2a", 0, 0.5497, 0.7113], ["Sb", "2a", 0, 0.0573, 0.3837]]}}, "notes_on_the_results": {"notes": ["Another structure of this formula, one from OQMD in space group Pmc2_1, lies 3 meV per atom below the crystal, which counts as a tie, and has nearly the same volume.", "No lower state came from starting with parallel spins."]}, "run_times": {"relaxation_and_ground_state": ["The learned potential PET-MAD, first guess at the structure, which DFT may not use (8 atoms): 13 s on 4 vCPUs (AMD EPYC).", "r²SCAN single point, 5 runs (8 atoms): from 11 s (60 k-points, spin-polarised) to 25 s (600 k-points) on 4 vCPUs (AMD EPYC), summing to 69 s.", "r²SCAN relaxation (8 atoms, 240 k-points, 7 steps): 14 s on 16 vCPUs (AMD EPYC).", "r²SCAN single point with band energies (8 atoms, 300 k-points, bands at 256 k-points): 8 s on 16 vCPUs (AMD EPYC).", "r²SCAN single point with density of states (8 atoms, 128 k-points, 1,024-point k-mesh for the density of states): 34 s on 4 vCPUs (Intel Xeon).", "r²SCAN+SOC single point with density of states (8 atoms, 128 k-points, 1,024-point k-mesh for the density of states): 76 s on 16 vCPUs (Intel Xeon).", "Together these used 34 vCPU-minutes."]}}